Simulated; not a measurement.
{"formula": "C14H12S6", "space_group": "C2/c", "property": "orbital make-up of the electronic states", "method": {"name": "r²SCAN+rVV10, with Löwdin's projections of the states", "program": "our DFT code", "known_error": "In our tests on 61 crystals, our DFT code and VASP agreed within 0.05 eV on a centre and 1 point on a share nine times in ten, but another choice of orbitals often changes a share by 10 to 60% of itself, and typically moves a centre by 0.1 eV, or by 0.3 for an early metal's d and 0.7 for a metal's p."}, "notes": ["Our DFT code projects the states on free atoms' orbitals, made orthogonal by Löwdin's method, and our own script averages over energy, so counts and shares are approximate.", "A shell's centre is the mean energy of the middle 80% of its filled states, over all its element's atoms, and its marks are the means around their 10% and 90% points. Its count includes its share of the bonds, so a formally empty shell has one too.", "Energies are from the valence-band top, and states are counted down to −12 eV, or −17 for C 2p and S 3p. A shell may have gaps between its marks, so its centre is a mean and needn't be a level. Weight in a distant band can pull a mark far out, and the centre too.", "The shares of the highest filled and the lowest empty state are means over any states that are degenerate with them. Those within 0.3 eV can differ, since a flatter band nearby can outweigh that state.", "The rest of the states lies in shells that aren't named, such as most elements' outer s, or in no orbital, as between the atoms.", "The remaining notes are on the crystal's structure and ground state.", "In a crystal of molecules, the gap in r²SCAN+rVV10 was typically 35 to 45% narrower than by G₀W₀ in our tests."], "structure": {"cell": {"a": 18.719, "b": 6.896, "c": 13.466, "beta": 119.53}, "sites": [["C", "8f", 0.028, 0.2373, 0.232], ["C", "8f", 0.0722, 0.2833, 0.9016], ["C", "8f", 0.0971, 0.2628, 0.1074], ["C", "8f", 0.1224, 0.2824, 0.0284], ["C", "8f", 0.162, 0.2673, 0.2229], ["C", "8f", 0.1804, 0.202, 0.6609], ["C", "8f", 0.238, 0.2912, 0.2341], ["H", "8f", 0.0074, 0.3022, 0.8759], ["H", "8f", 0.0784, 0.1474, 0.8645], ["H", "8f", 0.0901, 0.4018, 0.8645], ["H", "8f", 0.1348, 0.131, 0.6769], ["H", "8f", 0.1578, 0.3474, 0.628], ["H", "8f", 0.184, 0.1203, 0.5939], ["S", "8f", 0.0014, 0.2211, 0.4135], ["S", "8f", 0.1345, 0.2293, 0.3281], ["S", "8f", 0.2283, 0.3075, 0.1001]], "relaxed_in": "r²SCAN+rVV10", "starting_structure": "a measured one from the Crystallography Open Database"}, "values": {"filled_shells": {"C 2p": {"electrons_per_atom": 3.1, "centre_eV": null, "lower_mark_eV": null, "upper_mark_eV": -2.5}, "H 1s": {"electrons_per_atom": 0.6, "centre_eV": -6.08, "lower_mark_eV": -8.1, "upper_mark_eV": -4.0}, "S 3p": {"electrons_per_atom": 3.9, "centre_eV": -4.84, "lower_mark_eV": -9.3, "upper_mark_eV": -1.5}}, "shares_within_0.3_eV_of_the_valence_band_top_percent": {"S 3p": 65, "C 2p": 32, "H 1s": 1, "the rest": 3}, "shares_within_0.3_eV_of_the_conduction_band_bottom_percent": {"S 3p": 44, "C 2p": 24, "H 1s": 1, "the rest": 31}, "shares_of_the_highest_filled_state_percent": {"S 3p": 67, "C 2p": 31, "the rest": 2}, "shares_of_the_lowest_empty_state_percent": {"S 3p": 45, "C 2p": 21, "H 1s": 2, "the rest": 32}}, "ground_state": {"method": "r²SCAN+rVV10", "program": "our DFT code", "energy_above_hull_meV_per_atom": 170, "magnetic_order": "none"}, "notes_on_the_results": {"notes": ["Part of C 2p lies far down, among the s bands, which pull its lower mark down to −12.9 eV, and can pull its centre too, which comes out at −6.74 eV, so neither is given as a value.", "The remaining notes are on the crystal's structure and ground state.", "Its volume ends 6% smaller than in the measured structure from which it began. The calculation leaves out thermal and zero-point expansion."]}, "run_times": {"this_property": ["Our DFT code, r²SCAN+rVV10 single point with density of states (64 atoms, 4×4×4 k-mesh, 9×9×9 k-mesh for the density of states): 9.0 min on 16 vCPUs (Intel Xeon)."]}}